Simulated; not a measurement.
{"formula": "Sc5Ni2", "space_group": "Ibam", "property": "electric field gradients and quadrupole couplings", "method": {"name": "r²SCAN", "program": "our DFT code", "known_error": "In our tests on 74 crystals, 83 quadrupole couplings of various elements lay typically 10% from the measured ones, and within 25% four times in five, though small ones can be far off."}, "notes": ["The gradients are for atoms at rest. Vzz is the tensor's principal value of largest size. A coupling is the size of eQVzz/h, for the isotope's tabulated quadrupole moment Q (Stone, IAEA, INDC(NDS)-0833, 2021). A site's number counts its element's sites in the structure's order.", "The gradient at Ni is less sure than the known error says. In our repeats of gradients over 0.3 × 10²¹ V/m² that passed our other checks, our DFT code's and VASP's sizes differed by over a quarter at 17 of 48 sites of Ni and 12 of 44 of Ir, against 4% of all others."], "caution": "Some of these results are doubtful; see the notes after them.", "structure": {"cell": {"a": 6.284, "b": 13.823, "c": 6.23}, "sites": [["Sc", "4a", 0, 0, 0.25], ["Sc", "8g", 0, 0.2233, 0.25], ["Sc", "8j", 0.131, 0.4094, 0], ["Ni", "8j", 0.2464, 0.1252, 0]], "relaxed_in": "r²SCAN", "starting_structure": "a calculated one from the Alexandria database"}, "values": {"sites": {"Sc1": {"Vzz_1e21_V_per_m2": 1.66, "asymmetry": 0.12, "Vzz_axis": "along a", "isotope": "45Sc", "quadrupole_coupling_size_MHz": 8.83, "highest_NQR_line_MHz": 1.89}, "Sc2": {"Vzz_1e21_V_per_m2": -0.82, "asymmetry": 0.38, "Vzz_axis": "at 38° to its shortest bond (to Ni)", "isotope": "45Sc", "quadrupole_coupling_size_MHz": 4.39, "highest_NQR_line_MHz": 0.926}, "Sc3": {"Vzz_1e21_V_per_m2": 2.45, "asymmetry": 0.55, "Vzz_axis": "at 80° to its shortest bond (to Ni)", "isotope": "45Sc", "quadrupole_coupling_size_MHz": 13.0, "highest_NQR_line_MHz": 2.71}, "Ni": {"Vzz_1e21_V_per_m2": 5.2, "asymmetry": 0.19, "isotope": "61Ni", "quadrupole_coupling_size_MHz": 20.4, "highest_NQR_line_MHz": 10.3}}}, "ground_state": {"method": "r²SCAN", "program": "our DFT code", "energy_above_hull_meV_per_atom": 36, "magnetic_order": "none"}, "notes_on_the_results": {"notes": ["At Ni, a coarser mesh of k-points may change the gradient by up to a quarter, or by 0.04 × 10²¹ V/m² where it is small.", "The remaining notes are on the crystal's structure and ground state.", "Another structure of this formula, one from Alexandria in space group C2/c, lies 26 meV per atom below the crystal."]}, "run_times": {"this_property": ["Our DFT code, r²SCAN single point with electric field gradients, 2 runs (14 atoms): 23 s (320 k-points) and 41 s (720 k-points) on 16 vCPUs (Intel Xeon)."]}}